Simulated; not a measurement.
{"formula": "Sc2Ni2Rh4P", "space_group": "I4/mmm", "property": "magnetic moments under pressure", "method": {"name": "r²SCAN, from cells of slightly less and more volume with the shape and atoms relaxed, at 0 K", "program": "dft", "known_error": "In our tests of r²SCAN on three strongly magnetic metals, the net moment's fall with pressure was within 12% of the measured one in two of them, but three times too small in YFe₂, and in 29 crystals whose d ln m/d ln V was 1 or more, another meta-GGA found no magnetic order in half, and typically differed by a factor of two in the rest."}, "caution": "The crystal's structure or ground state is in some doubt; see the notes after the results.", "values": {"log_moment_slope_with_log_volume": 2.08, "hydrostatic_bulk_modulus_GPa": 188}, "structure": {"cell": {"a": 5.805, "c": 7.696}, "sites": [["Sc", "4d", 0, 0.5, 0.25], ["Ni", "4e", 0, 0, 0.2717], ["Rh", "8h", 0.2664, 0.2664, 0], ["P", "2a", 0, 0, 0]], "relaxed_in": "r²SCAN", "starting_structure": "a guess, made by putting other elements into another crystal's structure, and relaxing or resizing it with learned potentials"}, "ground_state": {"method": "r²SCAN", "program": "dft", "energy_above_hull_meV_per_atom": 0, "magnetic_order": "ferromagnetic", "kind_of_order_is_decided_in_this_method": false}, "notes_on_the_results": {"notes": ["With 2% less and more volume (steps of 0.02 in ln V), and the shape and atoms relaxed, in the same magnetic order, the pressure changes by +3.94 and −3.59 GPa, which is a bulk modulus of 188 GPa. Each 1% of volume changes a by 0.31% and c by 0.38%.", "The integral of the spin density's size, which is 0.09 μB per atom, changes by −4.28% when squeezed and by +4.03% when stretched, so d ln m/d ln V is 2.08. The net moment changes by −0.015 and +0.014 μB per formula unit.", "The remaining notes are on the crystal's structure and ground state.", "The magnetic order is undecided, since the lowest states are too close to rank with confidence. DFT often gives a metal weak moments that the real one lacks, so this one's may not be real."]}, "run_times": {"this_property": ["r²SCAN relaxation in a fixed cell, 7 runs (9 atoms, 9×9×9 k-mesh, spin-polarised): from 13 s (2 steps) to 28 s (4 steps) on 16 vCPUs (AMD EPYC), summing to 2.2 min."]}}